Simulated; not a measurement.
{"title": "Sb in place of Si, by its depth in Cl-covered Si(001)-2×1", "sort": "surface segregation", "process": "epitaxy on Si from the vapour, or its doping, pretreatment or contamination", "equation": "Sb (deep) + Si (shallow) → Sb (shallow) + Si (deep)", "surface": "Cl-covered Si(001)-2×1: rows of dimers, eight to a cell. Each dangling bond bears Cl.", "series": [{"series": "surface segregation, as the dopant changes (crystal: Si; face: (001)-2×1; cover: Cl)", "what_changes": "the dopant", "here": "Sb"}, {"series": "surface segregation, as the cover changes (dopant: Sb; crystal: Si; face: (001)-2×1)", "what_changes": "the cover", "here": "Cl"}, {"series": "surface segregation, as the crystal changes (dopant: Sb; face: (001)-2×1; cover: Cl)", "what_changes": "the crystal", "here": "Si"}, {"series": "surface segregation, as the face changes (dopant: Sb; crystal: Si; cover: Cl)", "what_changes": "the face", "here": "(001)-2×1"}], "method": {"slab": "The slab has 14 atomic layers, and was built at the bulk's r²SCAN+rVV10 lattice constants. Its lowest two layers are held, as is the underside's ending of H. The top's reconstruction and cover were chosen, and weren't tested against others. The dopant was relaxed from the lattice's sites. No other form, such as an interstitial, was searched for. For this record DFT relaxed all but the 64 held atoms of the slab's 272 (Si₂₂₃SbH₃₂Cl₁₆), in a periodic cell of 15.37 by 15.37 Å at 90° (2.36 nm²) that is 32.5 Å high.", "dft": "Plane-wave PAW DFT in our DFT code, with a cutoff of 510 eV (around which the plane waves fade out), the single k-point (0.25, 0.25), Gaussian smearing of 0.02 eV and a dipole correction. Each gas is one molecule in a box, at the same cutoff. Structures were converged on r²SCAN+rVV10's own forces, to 0.03 eV/Å unless a doubt says otherwise, by our optimiser, in which a learned potential only chooses the next point. Each energy is then a single point with a search for lower electronic states, magnetic ones included. The values in HSE06-D3(BJ), rev-vdW-DF2, RPBE and ωB97M-V are such single points on r²SCAN+rVV10's structures, and not those methods' own minima or saddles. RPBE has no dispersion term, so can put a state that dispersion binds, as it does a large adsorbed molecule, far too high.", "search": "Each slab was relaxed by DFT from the built lattice, with no search for rebuilt forms, so a lower form may exist.", "warnings": "The optimiser's points go through the program's interface for dynamics, which can warn of a trajectory's energy whenever the search jumps to an unrelated structure. A real change of electronic state at a given structure shows against its single point, and is then listed as a doubt."}, "known_errors": ["This sort of step missed our check against measurements. Against 6 measured segregation enthalpies on Si(001) and Ge(001), r²SCAN+rVV10 was off by 0.29 eV on average (53% of their mean size), and too low in 4. On the same structures the error was 0.30 eV (53%) in HSE06-D3(BJ), 0.26 eV (47%) in rev-vdW-DF2, 0.28 eV (51%) in RPBE. Of 9 differences over 0.3 eV between those cases, r²SCAN+rVV10 had the right sign in 8, and was off by 0.39 eV (72%) on average. The references are all one laboratory's, from growth that may not have reached equilibrium, and no compound was checked.", "On our structures, mostly of non-metals, VASP's single points repeated 133 of r²SCAN+rVV10's barriers to 0.008 eV on average (1% of their mean size), and 159 reaction energies to 0.012 eV (1%). A finer k-mesh moved such values by under 0.01 eV on average (under 1%), and by 0.17 eV at most.", "Segregation energies can depend more on the k-mesh than that average, where the dopant gives a carrier. A dopant can also give its carrier to the surface's own states, and its energy then needn't have levelled off by the deep reference's layer.", "Energies are electronic ones, extrapolated to no smearing, with no zero-point, thermal or entropy terms and no spin–orbit coupling. They hold for this slab and coverage, and the slab's size wasn't varied for this case."], "values": [{"quantity": "segregation energy to the top atomic layer", "definition": "The neutral slab's energy with the Sb atom there, less that with it in the ninth atomic layer, so it's negative where the shallower site is favoured. There is one Sb atom to 236 Å² of the face, so neither state is the dilute bulk's. In a covered site the Sb atom starts bonded to that site's Cl.", "eV": {"r²SCAN+rVV10": 0.28, "HSE06-D3(BJ)": 0.35, "rev-vdW-DF2": 0.21, "RPBE": 0.16}, "agreement": "The slab's 3 methods with dispersion agree on the sign, and span 0.14 eV, or 50% of r²SCAN+rVV10's value. RPBE, without dispersion, has the same sign as r²SCAN+rVV10."}, {"quantity": "segregation energy to the second atomic layer", "definition": "As for the value before, at this site.", "eV": {"r²SCAN+rVV10": -0.08, "HSE06-D3(BJ)": -0.04, "rev-vdW-DF2": -0.07, "RPBE": -0.03}, "agreement": "The slab's 3 methods with dispersion agree on the sign, and span 0.04 eV."}, {"quantity": "segregation energy to the third atomic layer (between the dimer rows)", "definition": "As for the value before, at this site.", "eV": {"r²SCAN+rVV10": -0.04, "HSE06-D3(BJ)": -0.02, "rev-vdW-DF2": -0.04, "RPBE": -0.04}, "agreement": "The slab's 3 methods with dispersion agree on the sign, and span 0.02 eV. RPBE, without dispersion, has the same sign as r²SCAN+rVV10."}, {"quantity": "segregation energy to the third atomic layer (under a dimer row)", "definition": "As for the value before, at this site.", "eV": {"r²SCAN+rVV10": 0.07, "HSE06-D3(BJ)": 0.08, "rev-vdW-DF2": 0.05, "RPBE": 0.08}, "agreement": "The slab's 3 methods with dispersion agree on the sign, and span 0.03 eV. RPBE, without dispersion, has the same sign as r²SCAN+rVV10."}, {"quantity": "segregation energy to the fourth atomic layer (between the dimer rows)", "definition": "As for the value before, at this site.", "eV": {"r²SCAN+rVV10": -0.09, "HSE06-D3(BJ)": -0.07, "rev-vdW-DF2": -0.09, "RPBE": -0.09}, "agreement": "The slab's 3 methods with dispersion agree on the sign, and span 0.02 eV. RPBE, without dispersion, has the same sign as r²SCAN+rVV10."}, {"quantity": "segregation energy to the fourth atomic layer (under a dimer row)", "definition": "As for the value before, at this site.", "eV": {"r²SCAN+rVV10": 0.11, "HSE06-D3(BJ)": 0.11, "rev-vdW-DF2": 0.09, "RPBE": 0.09}, "agreement": "The slab's 3 methods with dispersion agree on the sign, and span 0.02 eV, or 18% of r²SCAN+rVV10's value. RPBE, without dispersion, has the same sign as r²SCAN+rVV10."}, {"quantity": "segregation energy to the sixth atomic layer", "definition": "As for the value before, at this site.", "eV": {"r²SCAN+rVV10": 0.0, "HSE06-D3(BJ)": 0.0, "rev-vdW-DF2": 0.0, "RPBE": 0.0}, "agreement": "The slab's 3 methods with dispersion span 0.00 eV."}, {"quantity": "segregation energy to the top atomic layer, with that site's Cl gone to the gas as ½ Cl₂", "definition": "The energy of the slab with a bare Sb atom in its top layer and of half a Cl₂ molecule, less that of the wholly covered slab with the Sb atom in the ninth atomic layer.", "eV": {"r²SCAN+rVV10": 0.46, "HSE06-D3(BJ)": 0.45, "rev-vdW-DF2": 0.33, "RPBE": 0.06}, "agreement": "The slab's 3 methods with dispersion agree on the sign, and span 0.13 eV, or 28% of r²SCAN+rVV10's value. RPBE, without dispersion, has the same sign as r²SCAN+rVV10."}], "notes": ["HSE06-D3(BJ)'s values are less sure, since the program warned of the state “Sb in the second atomic layer”, the state “Sb in the third atomic layer (between the dimer rows)”, the state “Sb in the third atomic layer (under a dimer row)”, the state “Sb in the fourth atomic layer (between the dimer rows)”, the state “Sb in the fourth atomic layer (under a dimer row)”, the state “Sb in the sixth atomic layer” and the state “Sb in the ninth atomic layer” (gap may close).", "In HSE06-D3(BJ) the atoms' moments differ much from r²SCAN+rVV10's in the state “Sb in the sixth atomic layer”."], "states": {"about": "All of these are r²SCAN+rVV10's, unless a key names another method. An atom's number is its place in the cell, and a bonded neighbour is any atom within about 1.3 times the sum of the covalent radii, which at a saddle can be a mere contact. Bader's charges are left out where their basins were doubtful, and on a slab with covalent bonds between like atoms, where their signs can mislead. Löwdin's are on another scale, and are too positive by the electrons that their orbitals miss, as their mean shows. Atoms' moments are Hirshfeld's. A slab's gap and edges are those of the whole thin slab at its k-points, surface states and underside included, so they aren't the material's own. Those points omit Γ, so they can overstate even the slab's gap, and serve only to compare states. Where a molecule has no bound empty level, its LUMO is a state of its box. The dipole is the whole cell's, and is positive where its positive end is on top.", "each": [{"state": "Sb in the top atomic layer", "formula": "Si₂₂₃SbH₃₂Cl₁₆", "forms_relaxed_by_dft": 1, "bonded_neighbours_Å": {"Sb11": "Cl271 2.49, Si27 2.65, Si23 2.65, Si12 2.67"}, "loewdin_charges_e": {"Sb11": 0.48, "mean of all atoms": 0.04}, "moments_muB": {"cell": 1.0, "Cl271": 0.26, "Sb11": 0.24, "Si23": 0.11}, "gap_eV": {"r²SCAN+rVV10": 0.53, "HSE06-D3(BJ)": 0.86}, "band_edges_from_the_vacuum_eV": {"r²SCAN+rVV10": {"highest_filled": -5.59, "lowest_empty": -5.05}, "HSE06-D3(BJ)": {"highest_filled": -5.79, "lowest_empty": -4.93}}, "dipole_e_Å": -1.37, "positions_Å": "Sb11 8.29 7.69 24.92; Si12 10.93 7.69 24.53; Si23 7.78 5.70 23.24; Si27 7.78 9.68 23.25; Cl271 8.30 7.73 27.41"}, {"state": "Sb in the second atomic layer", "formula": "Si₂₂₃SbH₃₂Cl₁₆", "forms_relaxed_by_dft": 1, "bonded_neighbours_Å": {"Sb23": "Si11 2.59, Si39 2.59, Si7 2.60, Si38 2.60"}, "loewdin_charges_e": {"Sb23": 0.25, "mean of all atoms": 0.04}, "moments_muB": {"cell": 0.94}, "gap_eV": {"r²SCAN+rVV10": 0.05, "HSE06-D3(BJ)": 0.12}, "band_edges_from_the_vacuum_eV": {"HSE06-D3(BJ)": {"highest_filled": -4.66, "lowest_empty": -4.53}}, "dipole_e_Å": -0.9, "positions_Å": "Si7 8.54 3.62 24.65; Si11 8.52 7.90 24.65; Sb23 7.69 5.76 23.45; Si38 5.60 5.77 21.91; Si39 9.68 5.76 21.78"}, {"state": "Sb in the third atomic layer (between the dimer rows)", "formula": "Si₂₂₃SbH₃₂Cl₁₆", "forms_relaxed_by_dft": 1, "bonded_neighbours_Å": {"Sb38": "Si22 2.57, Si23 2.57, Si54 2.59, Si58 2.59"}, "loewdin_charges_e": {"Sb38": 0.33, "mean of all atoms": 0.04}, "gap_eV": {"r²SCAN+rVV10": 0.0, "HSE06-D3(BJ)": 0.08}, "dipole_e_Å": -0.85, "positions_Å": "Si22 3.57 5.77 23.42; Si23 7.97 5.77 23.42; Sb38 5.77 5.77 22.09; Si54 5.77 3.69 20.55; Si58 5.76 7.85 20.55"}, {"state": "Sb in the third atomic layer (under a dimer row)", "formula": "Si₂₂₃SbH₃₂Cl₁₆", "forms_relaxed_by_dft": 1, "bonded_neighbours_Å": {"Sb39": "Si55 2.55, Si59 2.55, Si24 2.57, Si23 2.57"}, "loewdin_charges_e": {"Sb39": 0.32, "mean of all atoms": 0.04}, "gap_eV": {"r²SCAN+rVV10": 0.0, "HSE06-D3(BJ)": 0.09}, "dipole_e_Å": -0.89, "positions_Å": "Si23 7.65 5.77 23.46; Si24 11.57 5.76 23.46; Sb39 9.61 5.77 21.80; Si55 9.61 3.67 20.36; Si59 9.61 7.86 20.36"}, {"state": "Sb in the fourth atomic layer (between the dimer rows)", "formula": "Si₂₂₃SbH₃₂Cl₁₆", "forms_relaxed_by_dft": 1, "bonded_neighbours_Å": {"Sb58": "Si74 2.58, Si75 2.58, Si42 2.58, Si38 2.58"}, "loewdin_charges_e": {"Sb58": 0.32, "mean of all atoms": 0.04}, "gap_eV": {"r²SCAN+rVV10": 0.0, "HSE06-D3(BJ)": 0.08}, "dipole_e_Å": -0.91, "positions_Å": "Si38 5.77 5.60 22.20; Si42 5.76 9.78 22.20; Sb58 5.77 7.69 20.68; Si74 3.73 7.69 19.09; Si75 7.80 7.68 19.09"}, {"state": "Sb in the fourth atomic layer (under a dimer row)", "formula": "Si₂₂₃SbH₃₂Cl₁₆", "forms_relaxed_by_dft": 1, "bonded_neighbours_Å": {"Sb59": "Si43 2.54, Si39 2.54, Si76 2.55, Si75 2.55"}, "loewdin_charges_e": {"Sb59": 0.33, "mean of all atoms": 0.04}, "gap_eV": {"r²SCAN+rVV10": 0.0, "HSE06-D3(BJ)": 0.08}, "dipole_e_Å": -0.94, "positions_Å": "Si39 9.61 5.60 21.93; Si43 9.61 9.78 21.93; Sb59 9.61 7.69 20.48; Si75 7.47 7.69 19.10; Si76 11.75 7.69 19.10"}, {"state": "Sb in the sixth atomic layer", "formula": "Si₂₂₃SbH₃₂Cl₁₆", "forms_relaxed_by_dft": 1, "bonded_neighbours_Å": {"Sb87": "Si102 2.55, Si75 2.56, Si71 2.56, Si103 2.56"}, "loewdin_charges_e": {"Sb87": 0.34, "mean of all atoms": 0.04}, "gap_eV": {"r²SCAN+rVV10": 0.0, "HSE06-D3(BJ)": 0.07}, "dipole_e_Å": -1.07, "positions_Å": "Si71 7.64 3.68 19.34; Si75 7.64 7.85 19.34; Sb87 7.66 5.76 17.86; Si102 5.60 5.77 16.35; Si103 9.77 5.76 16.41"}, {"state": "Sb in the ninth atomic layer", "formula": "Si₂₂₃SbH₃₂Cl₁₆", "forms_relaxed_by_dft": 1, "bonded_neighbours_Å": {"Sb139": "Si122 2.55, Si151 2.55, Si155 2.55, Si123 2.56"}, "loewdin_charges_e": {"Sb139": 0.34, "mean of all atoms": 0.04}, "gap_eV": {"r²SCAN+rVV10": 0.0, "HSE06-D3(BJ)": 0.08}, "dipole_e_Å": -1.3, "positions_Å": "Si122 5.60 7.69 15.24; Si123 9.78 7.68 15.28; Sb139 7.70 7.69 13.78; Si151 7.69 5.61 12.31; Si155 7.69 9.77 12.30"}, {"state": "Sb in the top atomic layer, without that site's Cl", "formula": "Si₂₂₃SbH₃₂Cl₁₅", "forms_relaxed_by_dft": 1, "bonded_neighbours_Å": {"Sb11": "Si27 2.61, Si23 2.61, Si12 2.67"}, "loewdin_charges_e": {"Sb11": 0.16, "mean of all atoms": 0.04}, "gap_eV": {"r²SCAN+rVV10": 1.31, "HSE06-D3(BJ)": 1.73}, "band_edges_from_the_vacuum_eV": {"r²SCAN+rVV10": {"highest_filled": -6.03, "lowest_empty": -4.71}, "HSE06-D3(BJ)": {"highest_filled": -6.33, "lowest_empty": -4.6}}, "dipole_e_Å": -1.13, "positions_Å": "Sb11 8.23 7.69 24.98; Si12 10.86 7.69 24.52; Si23 7.80 5.77 23.27; Si27 7.80 9.61 23.27"}, {"state": "Cl₂ in the gas", "formula": "Cl₂", "bonded_neighbours_Å": {"Cl1": "Cl2 1.99"}, "loewdin_charges_e": {"Cl1": 0.05, "mean of all atoms": 0.05}, "homo_lumo_gap_eV": {"r²SCAN+rVV10": 3.47, "HSE06-D3(BJ)": 4.75}}]}, "run_times": ["a run of our DFT code that needed more memory, 8 runs (272 atoms): 407 to 956 s each on 16 vCPUs (AMD EPYC, Intel Xeon).", "r²SCAN+rVV10 relaxation in our DFT code, with the learned potential PET-MAD choosing the steps, 8 runs (272 atoms): 174 to 690 s each on 32 vCPUs (AMD EPYC, Intel Xeon).", "r²SCAN+rVV10 single point in our DFT code, with a search for lower electronic states, 9 runs (271 to 272 atoms): 237 to 753 s each on 16 vCPUs (AMD EPYC).", "r²SCAN+rVV10 relaxation in our DFT code, with the learned potential PET-MAD choosing the steps (271 atoms): 138 s on 16 vCPUs (AMD EPYC).", "r²SCAN+rVV10 relaxation of a molecule in our DFT code, with the learned potential PET-MAD choosing the steps (2 atoms): 25 s on 8 vCPUs (AMD EPYC).", "r²SCAN+rVV10 single point of a molecule in our DFT code, with a search for lower electronic states (2 atoms): 19 s on 8 vCPUs (AMD EPYC).", "rev-vdW-DF2 single point in our DFT code, with a search for lower electronic states, 9 runs (271 to 272 atoms): 133 to 498 s each on 16 vCPUs (AMD EPYC, Intel Xeon).", "RPBE single point in our DFT code, with a search for lower electronic states, 9 runs (271 to 272 atoms): 114 to 516 s each on 16 vCPUs (AMD EPYC, Intel Xeon).", "HSE06-D3(BJ) single point in our DFT code, with a search for lower electronic states, 9 runs (271 to 272 atoms): 35 to 39 s each on one H200.", "ωB97M-V single point in our DFT code, with a search for lower electronic states (271 atoms): 146 s on one H200.", "rev-vdW-DF2 single point of a molecule in our DFT code, with a search for lower electronic states (2 atoms): 15 s on 8 vCPUs (Intel Xeon).", "RPBE single point of a molecule in our DFT code, with a search for lower electronic states (2 atoms): 8 s on 8 vCPUs (Intel Xeon).", "HSE06-D3(BJ) single point of a molecule in our DFT code, with a search for lower electronic states (2 atoms): 13 s on 8 vCPUs (Intel Xeon).", "ωB97M-V single point of a molecule in our DFT code, with a search for lower electronic states (2 atoms): 32 s on 8 vCPUs (Intel Xeon)."]}